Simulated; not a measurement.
{"formula": "CaGaO(BO3)", "space_group": "Ccc2", "property": "point defect", "of": {"defect": "Si on Ga's site"}, "method": {"name": "HSE06 supercell at one k-point, with the atoms held where r²SCAN left them after a search in PBEsol, and corrected for its size", "program": "VASP 6.6.1, with our DFT code for the band gap and the permittivities, and pydefect 0.10.1 for the correction"}, "notes": ["Charges from +1 to −1 were calculated, in a supercell of 84 atoms whose images lie 10.2 Å apart. There, at one mean-value k-point, away from Γ, VASP relaxed twelve defect structures with PBEsol, and then, with r²SCAN, the best at each charge that the defect held. A relaxation stops, often at its first step in the second functional, once it is predicted to gain under 4 meV more in the first or 8 meV in the second, and that gain is counted. One that runs out of steps may have up to 50 meV left. The size correction (after Kumagai and Oba) uses a static permittivity of 5.7 to 8.0 by axis.", "Only the nearest neighbours are listed, so longer bonds may be left out.", "The remaining notes are on the crystal's structure and ground state.", "The gap in r²SCAN is typically 20 to 30% too narrow, by our tests."], "caution": "Some of these results are doubtful; see the notes after them.", "structure": {"cell": {"a": 8.302, "b": 15.485, "c": 5.846}, "sites": [["Ca", "8d", 0.1421, 0.0909, 0], ["Ga", "8d", 0.0178, 0.2941, 0.2731], ["B", "8d", 0.24, 0.3917, 0.5401], ["O", "8d", 0.0368, 0.2288, 0.0182], ["O", "8d", 0.129, 0.0569, 0.5735], ["O", "8d", 0.1528, 0.3701, 0.7333], ["O", "8d", 0.1971, 0.3641, 0.3229]], "relaxed_in": "r²SCAN", "starting_structure": "a measured one from the Crystallography Open Database"}, "values": {"host_band_gap_eV": 5.86, "stable_charges": null, "transition_levels": [{"charges": "+1/-1", "above_valence_band_eV": null, "below_conduction_band_eV": null}]}, "ground_state": {"method": "r²SCAN", "program": "our DFT code", "energy_above_hull_meV_per_atom": 10, "magnetic_order": "none"}, "notes_on_the_results": {"notes": ["VASP then ran HSE06 on three of the defect's structures and on the perfect cell, with the atoms held. Those are the states that were stable in r²SCAN or might become so, and the hybrid hasn't tested any other charge. The valence-band top is the perfect cell's highest level, moved by r²SCAN's step from its k-point to the true top, and the gap of 5.9 eV is HSE06's by our DFT code.", "As the Fermi level rises through the gap, the defect's charge seems to go from +1 to −1. (+1/−1) isn't settled: at a charge of 0, the study in r²SCAN, with self-interaction taken out, traps its electron, and the hybrid binds it less than that study does, and by under 0.6 eV if at all, on a structure from that study. Whatever that state's energy, the charges +1 and −1 cross 5.42 eV above the valence-band top and 0.44 eV below the conduction-band bottom, so the donor level is at least that deep. The charge of −1 may not be stable at all, since the state at a charge of 0 may lie lower.", "Counting from the valence-band top, the study from r²SCAN's energies, in the same gap, has (+1/0) at 5.18 eV; (0/−1) unsettled at 5.42 eV. That study's energy at a charge of 0 isn't plain r²SCAN's, whose self-interaction tends to spread a carrier. The trapped electron's energy is taken from its orbital, as calculated in the same structure without that carrier.", "At a charge of +1, it has 4 O at 1.62 to 1.65 Å, where Ga had 4 O at 1.81 to 1.86 Å. At a charge of −1, it has 4 O at 1.64 to 1.74 Å, where Ga had 4 O at 1.81 to 1.86 Å, and lies 0.4 Å off the site, and one O atom has moved 1.4 Å off its site.", "With self-interaction taken out, the study in r²SCAN traps an electron 0.68 eV from the conduction-band bottom, at a charge of 0. Methods can differ by half an eV or more on such a carrier, even on one structure.", "These further numbers aren't settled. A state at a charge of 0 isn't counted, since a carrier is bound less than in r²SCAN with its self-interaction taken out. If it is counted, then by HSE06's own states, at +1, 0 and −1, (+1/0) lies 0.21 eV inside the conduction band.", "HSE06 often makes so wide a gap too narrow, by a few tenths of an eV or, in the widest, by over 2 eV, so levels may lie further from one edge or both than is given, and one just inside the true gap may be missed."], "on_the_method": {"known_error": "Twenty donors' levels were 0.13 eV from measured ones on average, but the eight deeper than 0.1 eV were 0.3 off and the worst 1.2."}}, "run_times": {"this_property": ["Our DFT code, r²SCAN single point (28 atoms, 24 k-points): 9 s on 4 vCPUs (Intel Xeon 6975P-C).", "Our DFT code, HSE06 single point with band energies (28 atoms, 24 k-points, bands at 1 k-point): 1.7 min on 16 vCPUs (AMD EPYC).", "Our DFT code, r²SCAN single point with band energies (28 atoms, 48 k-points, bands at 4 k-points): 30 s on 4 vCPUs (AMD EPYC).", "Our DFT code, r²SCAN DFPT Γ-point phonons, permittivity and Born charges with their ground state (28 atoms, 24 k-points, further k-points of its own for the field's response): 82 s on 16 vCPUs (AMD EPYC).", "pydefect, finite-size charge corrections, 16 runs: 2 to 3 s each on 4 vCPUs, summing to 38 s.", "Its runs, timed or not, include those on the perfect crystal, and the semilocal search for the defect's structures."]}}